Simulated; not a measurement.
{"formula": "CsAuSe", "space_group": "Cmcm", "property": "band gap", "method": {"name": "HSE06, without phonons or spin–orbit coupling, but for the values that name the coupling", "program": "dft", "known_error": "In our tests on 150 semiconductors to which it gave 1 to 4 eV, HSE06 missed the measured gap by 0.3 eV on average, and was up to about 1 eV too narrow in ionic ones."}, "notes": ["HSE06's band edges were sought on its k-mesh, at points where the ground state's bands lie at or near their edges, and where its own levels pointed to a narrower gap. So a place that symmetry doesn't fix is usually taken from those bands, and is only rough.", "The change that spin–orbit coupling makes to the gap is from HSE06 made self-consistent with it.", "In our tests on 16 gaps under 4 eV, HSE06 with the coupling was 0.2 eV narrower than measured on average, and it can be 1 eV narrower in an ionic crystal.", "Coordinates of k are in the reciprocal axes of the conventional cell."], "caution": "The crystal's structure or ground state is in some doubt; see the notes after the results.", "structure": {"cell": {"a": 7.096, "b": 8.64, "c": 6.822}, "sites": [["Cs", "4c", 0, 0.3722, 0.25], ["Au", "4a", 0, 0, 0], ["Se", "4c", 0, 0.7991, 0.25]], "relaxed_in": "r²SCAN+rVV10", "starting_structure": "a calculated one from the Open Quantum Materials Database"}, "values": {"band_gap_eV": 2.58, "gap_type": "indirect", "valence_top_at": "zone-boundary point k = (0, 1, 0)", "conduction_bottom_at": "near k = (0, 0.17, 0)", "least_direct_gap_eV": 2.87, "least_direct_gap_at": "near k = (0, 0.17, 0)", "band_gap_with_spin_orbit_eV": 2.49, "least_direct_gap_with_spin_orbit_eV": 2.77}, "ground_state": {"method": "r²SCAN+rVV10", "program": "dft", "energy_above_hull_meV_per_atom": 0, "band_gap_eV": 2.03, "band_gap_with_spin_orbit_eV": 1.93, "magnetic_order": "none"}, "notes_on_the_results": {"notes": ["The remaining notes are on the crystal's structure and ground state.", "The crystal's relaxation began in space group P2_1/m with 6 atoms in the primitive cell, and ended within 0.03 Å of the higher symmetry of space group Cmcm.", "Learned potentials relaxed some other structures of this formula and put them higher, and DFT didn't calculate them, so one may still be lower."]}, "run_times": {"this_property": ["HSE06 single point with band energies, 2 runs (6 atoms): 7 s (20 k-points, bands at 2 k-points) and 20 s (48 k-points, bands at 3 k-points) on 16 vCPUs (Intel Xeon).", "HSE06+SOC single point with band energies (6 atoms, 20 k-points, bands at 2 k-points): 73 s on 16 vCPUs (Intel Xeon).", "Together these used 27 vCPU-minutes."]}}